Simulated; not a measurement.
{"formula": "PuOsB4", "space_group": "Cmmm", "property": "Mössbauer parameters", "of": {"nucleus": "189Os"}, "method": {"name": "r²SCAN", "program": "dft", "known_error": "These runs use the DFT code's usual PAW data, as the ground state did."}, "notes": ["The parameters are for atoms at rest. Velocities are for the γ ray of 36.2 keV. The coupling is eQVzz, for the ground level's tabulated quadrupole moment Q of +860 mb (Stone, IAEA, INDC(NDS)-0833, 2021).", "The hyperfine field rests on the calculated magnetic order, leaves out its orbital and dipolar parts, which can be as large, and isn't given as a value. It has hardly been tested at this nucleus, and may be several times off.", "The isomer shift is against a source of ¹⁸⁹Ir, from the density at the nucleus by a straight line that is fitted to the measured shifts of 5 sites. So few sites, none of them in an alloy, make the known error itself unsure, and three of them are complex ions, which we calculated in salts of our own choice. We haven't compared this nucleus's calculated couplings with measured ones.", "Spin–orbit coupling is left out, which can move the gradients at and beside Pu and Os. In our tests it moved some heavy elements' by next to nothing, and Bi's in Bi₂Se₃ by over half.", "The gradients are those of the magnetic state, whose order, uneven filling of the orbitals or slight distortion can give a site a gradient or an asymmetry that the structure's symmetry forbids.", "Where the asymmetry is near 1, the signs and Vzz's axis say little.", "The remaining notes are on the crystal's structure and ground state.", "A partly filled 5f shell has several states in r²SCAN, and a calculation can end in one that is up to 0.1 eV per atom above the lowest, with another gap and another ranking of the magnetic orders. In our tests, r²SCAN's volumes for metals with moments on plutonium ran from 6% too small to 10% too large.", "The ground state's moments on plutonium are the spins alone, without the orbital moments that spin–orbit coupling brings. The real moments on plutonium, and their order, may be quite different, and in many such metals they vanish.", "DFT can miss strong correlation in the 5f bands of plutonium, so the real states at the Fermi level may be quite different.", "r²SCAN can give a metal moments that are too large, or that the real one lacks, and can choose the wrong order."], "structure": {"cell": {"a": 7.391, "b": 9.452, "c": 3.545}, "sites": [["Pu", "4i", 0, 0.1993, 0], ["Os", "4g", 0.3148, 0, 0], ["B", "4h", 0.124, 0, 0.5], ["B", "4j", 0, 0.4081, 0.5], ["B", "8q", 0.2207, 0.3421, 0.5]], "relaxed_in": "r²SCAN", "starting_structure": "a calculated one from the Materials Project"}, "values": {"sites": {"Os": {"isomer_shift_mm_per_s": -0.05, "quadrupole_coupling_mm_per_s": -4.35, "Vzz_1e21_V_per_m2": -6.11, "asymmetry": 0.85, "Vzz_axis": "along b", "contact_hyperfine_field_T": null}}}, "ground_state": {"method": "r²SCAN", "program": "dft", "energy_above_hull_meV_per_atom": 0, "magnetic_order": "antiferromagnetic"}, "notes_on_the_results": {"notes": ["At Os the calculation gives a contact hyperfine field of zero.", "By Löwdin's projections in the DFT code, Os's d orbitals hold 6.70 electrons, and dxy + dx²−y² − (dxz + dyz)/2 − dz² is −0.12, with z along the axis of Vzz. These counts move charge from anions to cations, so they compare only between sites with like neighbours, and to about 0.03 electron. A positive imbalance makes Vzz more positive, but uneven p orbitals, which aren't counted, often outweigh it."]}, "run_times": {"this_property": ["r²SCAN single point with electric field gradients (24 atoms, 810 k-points, spin-polarised): 2.5 min on 16 vCPUs (Intel Xeon).", "r²SCAN single point with electric field gradients on a coarser k-mesh as a check (24 atoms, 392 k-points, spin-polarised): 6.7 min on 4 vCPUs (Intel Xeon).", "r²SCAN single point (24 atoms, 392 k-points, spin-polarised): 38 s on 16 vCPUs (AMD EPYC).", "Together these used 77 vCPU-minutes."]}}